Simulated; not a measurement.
{"material": "amorphous Hf₀.₈Mg₀.₂O₁.₁N₀.₄₇ on 4H-SiC", "family": "amorphous insulators on GaN and silicon carbide", "design": {"channel": "4H-SiC", "host": "Hf", "guest": "Mg", "share": 0.2, "nitrogen": 0.3}, "what": "band alignment of amorphous Hf₀.₈Mg₀.₂O₁.₁N₀.₄₇ on 4H-SiC(0001)", "method": "The line-up is the mean of 10 stacks in r²SCAN, and the insulator's edges are the median of 6 vibrating cells in dielectric-dependent PBE0. All were quenched with the learned potential PET-MAD. The channel's edges are HSE06's, with spin–orbit coupling. The code is our DFT code, but for the channel's lattice and spin–orbit shift and the permittivity, which are VASP's. The interfaces are abrupt, with no interlayer. A stack has a gap if r²SCAN gives it over 0.3 eV at its one k-point. The others are averaged in, and the barriers are unsound if they are the majority. The optical permittivity is from r²SCAN in VASP.", "check_against_measurements": {"summary": "Barriers for holes were compared with 18 photoemission values from three groups, mostly of simple oxides on GaN. A change of insulator within one group's values was 0.63 eV off, against 1.03 eV for predicting no change, but among the metal oxides alone it was hardly better than predicting no change. Barriers for electrons failed the same check (1.6 eV off, no better than no change), and oxynitrides, the interface's own dipole and the other properties are unchecked.", "properties": {"barrier for holes": {"bar": "missed, with an error in a change of 0.63 eV, where 0.5 was allowed and predicting no change gives 1.03", "least_change_taken_as_resolved": "0.65 eV"}}, "failed": {"barrier for electrons": "an error in a change of 1.63 eV, against a bar of 0.50 and 1.60 for predicting no change"}}, "known_limit": "Against 12 measured cases on GaN and SiC, ten of this method's conduction edges were within about 0.8 eV, as often high as low. MgO's was about 3 eV too low, and that of an oxide of Al and Ti 1.5 eV too high. So a change in the barrier for electrons between insulators was no better than predicting none.", "caveats": ["By our own rule, a cell is partly crystallised if its cations' strongest Bragg peak is over half a perfect crystal's. Glassy ones have 0.15 to 0.4 of it, and some lie between.", "The hybrid's gaps of these glasses can miss those of real films by about 2 eV either way. Silica's is 9.9 eV against a measured 8.9 (Afanas'ev and Stesmans, 2000), and MgO's barriers on GaN are 2.3 eV for holes and 0.1 for electrons, against a measured 1.2 and 2.8 (Supardan and colleagues, 2019)."], "against_photoemission": "This very pair wasn't compared. In the check's HfO₂ on 4H-SiC, the insulator's conduction edge over the channel's valence edge is 0.23 eV above one group's measured value, and the barrier for holes is 0.57 eV above one group's measured value. Nitrogen moves the valence edge, and this design may miss by another amount.", "percent_of_stacks_with_a_gap": 100.0, "channel_gap_ev": 3.137, "values": {"electron_barrier_ev": 0.285, "hole_barrier_ev": 1.061, "insulator_gap_ev": 4.483, "density_g_cm3": 8.526, "optical_permittivity": 4.753}, "standard_errors_of_sampling": {"electron_barrier_ev": 0.117, "hole_barrier_ev": 0.113, "insulator_gap_ev": 0.097, "density_g_cm3": 0.062, "optical_permittivity": 0.039}, "partly_crystallised_but_counted_with_the_rest": {"stacks": "1 of 10", "cells_of_the_glass": "0 of 6"}, "definitions": "The barrier for holes is the channel's valence edge less the insulator's, and that for electrons is the insulator's conduction edge less the channel's. By our own rule, the glass's valence edge passes over one filled level for every 20 anions, which in oxides usually puts it 0.2 to 0.7 eV under the highest, and with nitrogen can put it further. Its conduction edge passes over up to as many empty levels that are spread over fewer than ten atoms.", "run_times": ["r²SCAN and HSE06 on the channel's crystal in our DFT code (8 atoms): 8 s on 16 vCPUs (Intel Xeon).", "melt, quench and vibrations of the glass with PET-MAD, 6 runs (103 atoms): 2,665 to 5,043 s each on 4 vCPUs (AMD EPYC).", "r²SCAN relaxation of the glass in our DFT code, 6 runs (103 atoms): 160 to 564 s each on 16 vCPUs (AMD EPYC, Intel Xeon).", "levels of the glass in our DFT code, once with HSE06 and twice with dielectric-dependent PBE0, 6 runs (103 atoms): 505 to 885 s each on 16 vCPUs (AMD EPYC, Intel Xeon).", "melt and quench of the insulator on the channel with PET-MAD, 10 runs (281 atoms): 1,084 to 1,860 s each on 16 vCPUs (AMD EPYC).", "r²SCAN relaxation of the stack in our DFT code, 10 runs (377 atoms): 238 to 1,096 s each on 16 vCPUs (Intel Xeon)."]}